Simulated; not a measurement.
{"formula": "Ta3Ge", "space_group": "P4_2/n", "property": "surface energy and work function", "of": {"face": "(0 0 1)", "termination": "Ta (out of TaGe), with Ge (out of TaGe) at 0.33 Å and Ta at 1.30 Å beneath it as cut"}, "method": {"name": "r²SCAN on a slab", "program": "dft", "known_error": "In our r²SCAN tests, work functions were 0.2 eV too low on average and up to 0.7 (37 faces of 16 crystals), and five elements' mean surface energies within 21% of measurement; compounds' are untested."}, "notes": ["The surface stress is rough: in our test on one face of a metal, it went from 0.8 to 1.9 N/m with the mesh and the thickness.", "The cut isn't flat, but goes round some atoms.", "The cut breaks 38.0 Ta–Ta (2.88 to 3.61 Å) and 15.2 Ta–Ge (2.60 to 2.70 Å) bonds per nm², for the two new faces together.", "The slab is bare and stoichiometric. A learned potential (PET-OMat) chose its cut and starting positions, from which r²SCAN relaxed it. A reconstruction may have been missed, and no other thickness was tried.", "The values leave out spin–orbit coupling."], "caution": "The crystal's structure or ground state is in some doubt; see the notes after the results.", "values": {"surface_energy_J_per_m2": 2.6, "work_function_eV": 4.35, "tensile_surface_stress_averaged_over_directions_N_per_m": 2.0, "outer_atoms_move_out_from_slab_middle_A": {"Ta": -0.4}}, "structure": {"origin_choice": 2, "cell": {"a": 10.254, "c": 5.249}, "sites": [["Ta", "8g", 0.0375, 0.562, 0.2349], ["Ta", "8g", 0.1007, 0.2323, 0.03], ["Ta", "8g", 0.151, 0.6647, 0.7169], ["Ge", "8g", 0.0463, 0.2213, 0.5336]], "relaxed_in": "r²SCAN", "starting_structure": "a calculated one from the Materials Project", "slab": {"atoms": 64, "thickness_A": 10.5, "surface_cell": {"a": 10.25, "b": 10.25, "gamma": 90.0}}}, "ground_state": {"method": "r²SCAN", "program": "dft", "energy_above_hull_meV_per_atom": 0, "magnetic_order": "none"}, "notes_on_the_results": {"notes": ["Another cut of this face gives 2.57 J/m².", "The remaining notes are on the crystal's structure and ground state.", "Only estimates put some other structures of this formula higher, so one may still be lower. They rest partly on a stored DFT result in the DFT code's r²SCAN+rVV10, shifted by a fit to the scale of the DFT code's r²SCAN, and partly on a structure that a learned potential relaxed, and DFT didn't."]}, "run_times": {"this_property": ["The learned potential PET-OMat, first guess at the structure, which DFT may not use (32 atoms): 8 s on 4 vCPUs (Intel Xeon).", "The learned potential PET-OMat, screening and relaxations of candidate slabs, 4 runs: from 46 s (at most 112 atoms, 1 face) to 4.5 min (at most 112 atoms, 10 faces) on 16 vCPUs, summing to 9.2 min.", "r²SCAN relaxation in a fixed cell, 4 runs (cell with vacuum): from 74 s (64 atoms, 21 k-points, 6 steps) to 5.4 min (64 atoms, 16 k-points, 11 steps) on 16 vCPUs (AMD EPYC), summing to 11 min.", "r²SCAN single point (64 atoms, 44 k-points, cell with vacuum): 5 s on one H100 GPU.", "r²SCAN single point, 2 runs (32 atoms): 2.8 min (396 k-points) and 3.2 min (462 k-points) on 4 vCPUs (Intel Xeon 6975P-C).", "r²SCAN single point, 4 runs: from 62 s (32 atoms, 66 k-points, cell with vacuum) to 2.2 min (64 atoms, 36 k-points, cell with vacuum) on 16 vCPUs (AMD EPYC), summing to 6.3 min.", "Together these used 7.6 vCPU-hours and 5 s of an H100.", "These runs were for 4 cuts of its faces together."]}}